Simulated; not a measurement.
{"fragment": "CH2N", "formula": "CH2N", "face": "Ni₂Al₃(10-11)", "about": "Part of a network of reactions for the thermal atomic layer deposition of Ni2Al3 on itself. The slab was cut from the crystal at rev-vdW-DF2's lattice (a = 4.023, c = 4.895 Å), and is 8.5 Å thick, with its lowest 56% of atoms held and Al outermost. In rev-vdW-DF2 it had the lowest surface energy of 27 endings of 9 low-index faces that aren't polar, each in its smallest cell, at chemical potentials midway between those of the film's equilibria with its two neighbouring solids. In rev-vdW-DF2's tests of this slab with Cl, CO and an adatom, a finer k-mesh than the energies' moved an energy of adsorption by up to 0.01 eV (0.9%), a wider cell (where the site was the same) by 0.01 eV (0.9%), and more held layers by 0.04 eV (2.9%), where the percentages are of those energies' mean size.", "method": "Plane-wave PAW DFT. rev-vdW-DF2 made the structures and vibrations, from starts that learned potentials proposed, and r²SCAN+rVV10, optB88-vdW and RPBE are single points on those structures. optB88-vdW is close kin to rev-vdW-DF2, so their agreement shows little, and RPBE has no dispersion, so it binds large fragments too weakly. A star marks what is adsorbed. Each fragment is alone in its cell on a clean face, where a film that grows is crowded and rough. Energies are electronic, with no zero-point energy unless they say so. The slab is Al60Ni30, with its lowest 50 atoms held, in a cell of 1.21 nm² by 25 Å, with a dipole correction. Its k-mesh is 2×2 shifted for structures and 3×3 for energies, which are extrapolated from a Gaussian smearing of 0.2 eV. Each energy had a search for lower electronic states. rev-vdW-DF2's also tested for a magnet, and the other methods have spin only where it found one. Free molecules and solids were relaxed in rev-vdW-DF2 too, in cells and meshes of their own, and each method has one cutoff for them and the slab. Atoms count as bonded within 1.22 times the sum of their covalent radii plus 0.1 Å, and hollows of different stacking aren't told apart. Wavenumbers are with the slab held still, so by the reduced mass the stretch of a bond to one of its atoms is too low, by up to about half where that atom is much the lighter.", "search": "The learned potential PET-MAD relaxed 40 starts, which were made by docking it at random sites. It then tried 16 changes to the lowest. Another learned potential relaxed 96 more starts. DFT relaxed 2 of the proposed structures.", "known_errors": ["Against 9 binding energies of H, O and small molecules on Ru, Rh and Ir, derived from measurements, the mean absolute error was 0.33 eV (29% of the mean size) in rev-vdW-DF2, 0.49 (43%) in r²SCAN+rVV10, 0.33 (29%) in optB88-vdW and 0.29 (25%) in RPBE. In rev-vdW-DF2, all of them were too strong. RPBE's error is mostly that of NH₃ and two alkanes, which it binds too weakly or not at all. In rev-vdW-DF2, 7 differences between them of over 0.2 eV (0.61 on average) were 25% off, and 100% had the right sign. So rev-vdW-DF2 missed our pass mark (0.2 eV and 25%, with differences under 50% off and 85% right in sign). Trends between faces are barely tested. No measured case had a halogen, a precursor or a large ligand, or was on Mo or a compound.", "A random 75 early fragments were searched again, about three times as hard and from another seed. In rev-vdW-DF2 that found a state over 0.1 eV lower (3% of a mean formation energy) in 6 of them, by at most 0.8 eV. The larger ones among them had had about 50 to 65 starts on PET-MAD, where later ones have 112."], "formation_energy_eV": {"reaction": "CH4(g) + NH3(g) → CH2N* + 2.5 H2(g)", "rev-vdW-DF2": 0.16, "r²SCAN+rVV10": 0.24, "optB88-vdW": 0.02, "RPBE": 0.87, "range": "0.85 eV, 264% of their mean size (0.22 eV without RPBE)", "signs": "too near zero to tell"}, "in_rev-vdW-DF2": {"bonded": "C to 1 Al; N to 4 Al", "bonds_to_the_slab_Å": {"C1–Al(s)": [2.03], "N4–Al(s)": [1.92, 2.0, 2.0, 2.43]}, "own_bonds_Å": {"C1–H2": 1.1, "C1–H3": 1.1, "C1–N4": 1.51}, "bader_charge_e": -2.35, "bader_charges_e": {"C1": -0.35, "H2": -0.01, "H3": -0.01, "N4": -1.99}, "work_function_eV": {"clean": 3.87, "with_it": 3.79}, "largest_move_of_a_slab_atom_Å": 0.55, "poses_and_their_eV_above_it_on_the_structures_mesh": [["C to 1 Al; N to 4 Al", 0.0], ["C to 1 Al; N to 3 Al", 0.17]], "structure_Å": "C1 0.00 0.00 1.85; H2 -0.80 0.42 2.49; H3 0.74 -0.50 2.49; N4 -0.55 -0.93 0.79; Al(s) 0.66 1.11 0.29; Al(s) -1.96 0.14 -0.15; Al(s) 1.05 -1.66 -0.14; Al(s) -1.48 -2.47 0.11"}, "run_times": ["a search for a fragment's poses with the learned potential PET-MAD (94 atoms): 193 s on 16 vCPUs (AMD EPYC).", "relaxations with a learned potential, and not DFT (94 atoms): 22 s on one shared H100.", "rev-vdW-DF2 relaxation of a slab, 3 runs (90 to 94 atoms): 31 to 71 s each on 16 vCPUs (AMD EPYC, Intel Xeon).", "rev-vdW-DF2 single point on a slab, with a search for lower electronic states, 3 runs (90 to 94 atoms): 43 to 650 s each on 16 vCPUs (AMD EPYC, Intel Xeon).", "r²SCAN+rVV10 single point on a slab, with a search for lower electronic states, 2 runs (90 to 94 atoms): 135 to 408 s each on 16 vCPUs (AMD EPYC, Intel Xeon).", "optB88-vdW single point on a slab, with a search for lower electronic states, 2 runs (90 to 94 atoms): 32 to 111 s each on 16 vCPUs (AMD EPYC, Intel Xeon).", "RPBE single point on a slab, with a search for lower electronic states, 2 runs (90 to 94 atoms): 42 to 44 s each on 16 vCPUs (AMD EPYC).", "rev-vdW-DF2 force constants of an adsorbate by finite differences in the DFT code (94 atoms): 1,603 s on 16 vCPUs (Intel Xeon)."]}